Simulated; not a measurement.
{"property": "migration barrier of a dopant or an impurity", "host": "BAs", "host_structure": "zinc-blende", "guest": "P", "defect": "interstitial P", "charge": 1, "unpaired_electrons": 0, "choice_of_charge": "A rough first look in r²SCAN tried the charges +3, +1, 0 and −1. This one was taken as the lowest of those over part of the gap. It needn't be the stable one at a given Fermi level.", "definition": "The highest point of the lowest path that was found on which the guest can travel without end in at least one direction, counted from the defect's lowest form (a form is a relaxed local minimum), at a fixed charge and spin. As for diffusion in equilibrium, the path needn't pass through that form, though a guest that starts there has to get out of it first. The guest may take a host atom's site while that atom stays beside it (within 3.3 Å for the lowest form, unless the path has a lower one, and about 4.7 Å on the way, or 0.3 Å more in the larger cell). It leaves out the energy to form the defect, and any trapping at others.", "method": "Plane-wave PAW DFT in our DFT code, on the host's r²SCAN lattice, with the supercell fixed and all atoms free. Forms were relaxed from many starts and joined by climbing-image elastic bands, in r²SCAN at 420 eV, in 64 sites with 2×2×2 k-points. The search then went on from its low forms and hops in 216 sites with one mean-value k-point. In all it took 167 relaxations and 126 bands in r²SCAN. r²SCAN's barrier is from single points on the deciding structures, at 520 eV with 2×2×2 k-points. HSE06's adds to each of those the change from r²SCAN to HSE06 in the 64-site cell, where both relaxed the forms and the bands. HSE06 had no search of its own. The barrier has no spin polarisation. Single points at 420 eV, with the searches' k-points, then tested the lowest form and the highest saddle against r²SCAN's triplet and, if that lay under 2.5 eV above, against a start with opposite spins. Warnings about magnetism can come from those. A charged cell has a uniform background, and no correction, which would nearly cancel in a barrier. There is no zero-point, thermal, spin–orbit or added dispersion term.", "known_errors": "Against measured barriers of interstitials, r²SCAN missed 13 in covalent semiconductors, mostly silicon, by 0.11 eV on average (at worst 0.75 too low); 5 of H, Li and He in TiO₂, SnO₂ and In₂O₃ by 0.42 eV on average (at worst 1.15 too low); and 10 loosely measured ones, most in nitrides, by 0.43 eV on average (at worst 1.15 too low). HSE06 did about as well. None was of a halogen or in HfO₂, ZrO₂ or Al₂O₃, and a measured barrier can include trapping or be along a harder direction. The search can miss a lower form or path. A second one, with other random starts and twice the effort, moved 3 of 97 barriers by over 0.1 eV. VASP, on the same structures, came within 0.02 eV of 18 r²SCAN barriers of closed-shell defects in hosts with a gap, on average, and 0.11 at worst.", "migration_barrier_eV": {"r2SCAN": 1.42, "HSE06": 1.33}, "r2SCAN_barrier_is_for_travel": "in all three dimensions", "directions": {"about": "These are r²SCAN's as relaxed, and those by extent count from form A. Directions and planes are in the conventional cell, and stand for their equivalents, which together may span more dimensions than one path does. All but the lowest had a lighter search, and so are upper bounds.", "r2SCAN_barriers_by_extent_of_travel_eV": {"in all three dimensions": 1.46}}, "path": {"about": "Structures and energies here are r²SCAN's as relaxed, before the final single points, and energies count from form A. A letter stands for all of a form's copies by symmetry, and a hop may be taken either way. Up to five of the lowest forms are listed, with those on the path. Other atoms than those named may lie well off their sites.", "forms": {"A": {"r2SCAN_energy_eV": 0.0, "is": "P 0.6 Å from a site of As, with a displaced B atom 2.7 Å from it, and a host atom on another element's site. Nearest to the guest are 3 B at 1.85 to 1.91 Å and 1 As at 2.29 Å."}, "B": {"r2SCAN_energy_eV": 0.47, "is": "P 0.8 Å from a site of B, with a displaced B atom 2.0 Å from it. Nearest to the guest are 1 B at 2.02 Å and 3 As at 2.27 to 2.28 Å."}, "C": {"r2SCAN_energy_eV": 0.65, "is": "P 1.0 Å from a site of As, with a displaced B atom 1.8 Å from it, and a host atom on another element's site. Nearest to the guest are 3 B at 1.80 to 1.91 Å."}, "D": {"r2SCAN_energy_eV": 0.7, "is": "P between the sites, with a displaced B atom 1.8 Å from it, and a host atom on another element's site. Nearest to the guest are 3 B at 1.77 to 1.91 Å."}, "E": {"r2SCAN_energy_eV": 0.84, "is": "P between the sites. Nearest to the guest are 1 B at 1.78 Å and 1 As at 2.20 Å."}, "F": {"r2SCAN_energy_eV": 1.18, "is": "P between the sites. Nearest to the guest are 2 B at 1.87 to 1.95 Å and 1 As at 2.08 Å."}}, "hops": [{"hop": 1, "between": ["E", "F"], "largest_moves": "P by 0.8 Å", "r2SCAN_energies_along_it_eV": [0.84, 1.05, 1.31, 1.21, 1.16]}, {"hop": 2, "between": ["F", "F"], "largest_moves": "As by 1.1 Å and P by 0.9 Å", "r2SCAN_energies_along_it_eV": [1.24, 1.46, 1.46, 1.35, 1.24], "is_the_highest": true}, {"hop": 3, "between": ["E", "E"], "largest_moves": "B by 1.2 Å and P by 0.6 Å", "r2SCAN_energies_along_it_eV": [0.84, 1.0, 1.31, 1.0, 0.84]}], "a_sequence_of_hops_that_repeats": [1, 2, 1, 3], "at_the_highest_saddle": "Nearest to the guest are 1 B at 1.85 Å, 1 As at 2.10 Å and 1 B at 2.25 Å.", "r2SCAN_top_of_the_lowest_path_found_that_passes_through_A_as_relaxed_eV": 2.16}, "r2SCAN_as_relaxed_by_sites_in_the_supercell_eV": {"64": 1.35, "216": 1.46, "64, for the larger cell's form and saddle": 1.35}, "structures": {"about": "The cells are the host's r²SCAN ones. The atoms are those within 4.5 Å of the guest, in Å from it, as r²SCAN relaxed them. The saddle needn't lie beside the lowest form.", "space_group": "F-43m (216)", "conventional_cell_ang": [[4.784, 0.0, 0.0], [0.0, 4.784, 0.0], [0.0, 0.0, 4.784]], "supercell_ang": [[0.0, -14.351, 0.0], [-14.351, 0.0, 0.0], [0.0, 0.0, -14.351]], "lowest_form": ["P 0.00 0.00 0.00", "B -1.02 1.09 1.09", "B 0.77 1.11 -1.34", "B 0.76 -1.35 1.12", "As -2.00 -0.79 -0.78", "B -2.48 0.67 0.70", "As 1.88 2.34 -0.10", "As 1.87 -0.11 2.35", "As 1.85 -0.13 -2.55", "As 1.85 -2.55 -0.12", "As -0.60 2.26 -2.46", "B 3.02 1.10 1.11", "As -0.60 -2.47 2.27", "As -0.43 2.39 2.39", "B 3.01 -1.32 -1.31", "As -0.60 -2.49 -2.49", "B 0.67 3.54 1.10", "B 0.67 1.08 3.55", "As -3.20 2.32 -0.18", "B 0.60 -1.32 -3.69", "B 0.59 -3.70 -1.31", "As -3.21 -0.20 2.34", "B -1.82 3.45 -1.27", "B -1.83 -1.28 3.46", "As -3.19 0.06 -2.64", "As -3.18 -2.65 0.08", "As 4.19 -0.11 -0.10", "B -1.80 1.12 -3.72", "B -1.80 -3.73 1.13"], "highest_saddle": ["P 0.00 0.00 0.00", "B 0.59 -0.63 1.64", "As -1.56 1.40 -0.02", "B 0.43 1.99 -0.95", "B -2.14 -0.50 -1.00", "As 1.73 -1.82 0.35", "As 1.61 0.73 -2.13", "As -0.82 -1.68 -2.10", "B 2.80 -0.48 -0.88", "B 0.39 -2.88 -0.87", "As 1.61 0.75 2.74", "As -0.82 -1.66 2.72", "B 0.36 -0.45 -3.29", "As 1.56 3.14 0.33", "B -2.24 2.16 1.67", "As -3.24 -1.63 0.32", "B 2.76 1.94 1.51", "B -2.01 -2.83 1.50", "As -0.86 3.19 -2.12", "As -3.32 0.76 -2.16", "As 3.96 0.74 0.31", "As -0.83 -4.05 0.31", "As -0.85 3.18 2.74", "As -3.28 0.77 2.74", "B -2.05 1.95 -3.30", "B 0.35 1.94 3.89", "B 2.87 -2.95 1.55", "B -2.02 -0.43 3.89"]}, "warnings_in_any_run_including_those_set_aside": {"cutoff_below_recommended": "The cutoff of 420 eV is below the recommended 500 eV.", "lost_moment": "An atom or the cell lost its initial magnetic moment.", "neb_end_point": "The last end point has a residual force of 0.0637 eV/Å, so the barrier from this end point is underestimated.", "barrier_in_doubt": "The path is highest at an end point, so it has no barrier, to the accuracy of force_tolerance."}, "run_times": ["a first look at one charge, with several r²SCAN relaxations side by side, in our DFT code (65 atoms): 629 s on 16 vCPUs (AMD EPYC).", "a stretch of the search, which is many r²SCAN relaxations and elastic bands, in our DFT code, 6 runs (65 to 217 atoms): 699 to 6,426 s each on 16 vCPUs (AMD EPYC).", "r²SCAN single point, in our DFT code, 2 runs (65 atoms): 35 to 38 s each on 16 vCPUs (AMD EPYC).", "r²SCAN single point, at the higher cutoff and on the finer mesh, in our DFT code, 4 runs (217 atoms): 202 to 842 s each on 16 vCPUs (AMD EPYC, Intel Xeon).", "relaxations in r²SCAN and then in HSE06, in our DFT code (65 atoms): 133 s on 16 vCPUs (AMD EPYC).", "elastic bands in r²SCAN and then in HSE06, with their ends' relaxations, in our DFT code, 3 runs (65 atoms): 564 to 906 s each on 16 vCPUs (AMD EPYC).", "HSE06 single point, in our DFT code (65 atoms): 121 s on 16 vCPUs (AMD EPYC).", "r²SCAN single points that test a closed shell against spin-polarised states, in our DFT code (217 atoms): 620 s on 16 vCPUs (AMD EPYC).", "r²SCAN and HSE06 single points that test a closed shell against spin-polarised states, in our DFT code, 2 runs (65 atoms): 586 to 693 s each on 16 vCPUs (AMD EPYC)."]}